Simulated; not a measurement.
{"formula": "RbKHgF6", "space_group": "P3m1", "property": "effective masses", "method": {"name": "r²SCAN without spin–orbit coupling or phonons, as the bare bands' conductivity masses, averaged over each edge's carriers at 300 K", "program": "The DFT code and BoltzTraP2 26.3.1"}, "notes": ["A carrier's mass is the harmonic mean over directions.", "The distance to the next band is the least at one k-point, among the states within 0.1 eV of the edge.", "The masses are averaged over magnetic domains.", "Spin–orbit coupling on its heavy atoms can change the masses markedly.", "The moments are held in their order, which a real crystal may have lost at 300 K. Another order, even of nearly the same energy, can halve or double a heavy mass.", "Values are capped at 50 mₑ. A heavier mass is only rough, and the interpolation's noise can make it far too light.", "The remaining notes are on the crystal's structure and ground state.", "The gap of a halide in r²SCAN is typically 25 to 35% too narrow, by our tests.", "r²SCAN can choose the wrong magnetic order, or give one to a crystal that really has none."], "caution": "Some of these results are doubtful; see the notes after them.", "structure": {"cell": {"a": 6.025, "c": 4.679}, "sites": [["Rb", "1a", 0, 0, 0], ["K", "1b", "1/3", "2/3", 0.4429], ["Hg", "1c", "2/3", "1/3", 0.7233], ["F", "3d", 0.4952, 0.5048, 0.9502], ["F", "3d", 0.835, 0.165, 0.4871]], "relaxed_in": "r²SCAN", "starting_structure": "a calculated one from the Alexandria database"}, "values": {"electron_mass_mₑ": 5.3, "electron_masses_by_direction_mₑ": {"in the ab plane": 3.6, "along c": "over 50"}, "electron_density_of_states_mass_mₑ": 11, "effective_density_of_conduction_states_at_300_K_per_cm3": 9.1e+20, "distance_to_the_next_conduction_band_of_its_spin_eV": 0.06, "hole_mass_mₑ": 6.6, "hole_masses_by_direction_mₑ": {"in the ab plane": 4.5, "along c": "over 50"}, "hole_density_of_states_mass_mₑ": 11, "effective_density_of_valence_states_at_300_K_per_cm3": 9.3e+20, "distance_to_the_next_valence_band_of_its_spin_eV": 0.03}, "ground_state": {"method": "r²SCAN", "program": "dft", "energy_above_hull_meV_per_atom": 3, "magnetic_order": "antiferromagnetic"}, "notes_on_the_results": {"notes": ["Electrons: 3.56 mₑ in the ab plane and 1500 along c, with a harmonic mean of 5.33. Their density-of-states mass, with all bands and valleys, is 10.9 mₑ. At the edge's own wavevector, the next band of its spin lies 0.19 eV higher. Among the states within 0.1 eV of the edge, that vertical distance falls to about 0.06 eV.", "Holes: 4.49 mₑ in the ab plane and 150 along c, with a harmonic mean of 6.64. Their density-of-states mass, with all bands and valleys, is 11.1 mₑ. At the edge's own wavevector, the next band of its spin lies 0.17 eV lower. Among the states within 0.1 eV of the edge, that vertical distance falls to about 0.03 eV.", "The gap of these bands, 1.10 eV, is well under HSE06's, 2.44, so their edges may be other states than the real ones, or have other shapes.", "The magnetic cell is twice as large as the crystal's primitive cell. That folds the bands, so the next band can be the same one, brought from another wavevector.", "The remaining notes are on the crystal's structure and ground state.", "The crystal's relaxation began in space group P3 with 9 atoms in the primitive cell, and ended within 0.03 Å of the higher symmetry of space group P3m1."], "on_the_method": {"known_error": "We have no test on magnets or on bands as narrow as its electrons' and holes', whose masses depend strongly on the functional, and whose real carriers often hop as small polarons."}}, "run_times": {"this_property": ["r²SCAN single point with band energies, 6 runs (18 atoms, 126 k-points, spin-polarised): from 30 s (bands at 91 k-points) to 3.1 min (bands at 320 k-points) on 16 vCPUs, summing to 9.6 min.", "BoltzTraP2, band interpolation and Boltzmann transport (18 atoms, 8 bands, 621 irreducible k-points): 8 s on 4 vCPUs (AMD EPYC).", "Together these used 2.6 vCPU-hours."]}}